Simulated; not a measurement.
{"formula": "BaIn2O4", "space_group": "Fd-3m", "property": "relaxed structure and formation energy", "method": {"name": "r²SCAN", "program": "dft", "known_error": "On oxides and halides in our tests, it missed measured formation enthalpies by 0.07 eV per atom and volumes by 1% on average. Its competing phases and elements may have used any of our builds. Put on one zero, their energies agreed within 0.13 meV per atom in nine of ten, but about one magnetic run in fifty ended in another state."}, "notes": ["A learned potential took the relaxation's first steps, and DFT finished it. No distortion of lower symmetry was looked for, except any that an order of spins or orbitals brings, so the crystal may be unstable against one.", "The hull is built from a list of measured and predicted phases of these elements, in the same method. Most of those were relaxed by a learned potential and then loosely by DFT, which in a few left the potential's cell as it was.", "The formation energy is relative to bcc Ba, tetragonal In and O₂ molecules.", "The gap of an oxide of Zn, Cd, In or tetravalent Sn in r²SCAN is often half the real one."], "caution": "Some of these results are doubtful; see the notes after them.", "values": {"formation_energy_eV_per_atom": -2.105, "energy_above_hull_meV_per_atom": 65, "cohesive_energy_eV_per_atom": 4.71, "band_gap_eV": 2.14, "gap_is_direct": false, "least_direct_gap_eV": 2.36, "density_g_per_cm3": 6.36, "volume_Å3_per_atom": 16.07, "magnetic_order": "none", "dimensions_of_bonding": 3, "is_polar": false, "nearest_neighbours_Å": {"In–O": 2.22, "Ba–O": 2.45}, "neighbours": {"Ba": "4 O at 2.45 Å [BaO₄ tetrahedron]", "In": "6 O at 2.22 Å [InO₆ octahedron, angles 79 to 101°]", "O": "3 In at 2.22 Å and 1 Ba at 2.45 Å"}, "shortest_distances_of_other_pairs_Å": {"In–In": 3.41}, "lowest_mixture_of_other_formulas": [{"formula": "Ba2In2O5", "space_group": "Ima2", "share_of_atoms": 0.643, "formation_energy_eV_per_atom": -2.317, "structure_is_from": "the Materials Project"}, {"formula": "In2O3", "space_group": "Ia-3", "share_of_atoms": 0.357, "formation_energy_eV_per_atom": -1.851, "structure_is_from": "the Materials Project"}], "energy_above_that_mixture_meV_per_atom": 45}, "measured": ["Measured on BaIn2O4 (monoclinic, P21/c): band gap 2.8 eV (powder, diffuse reflectance).", "Measured on BaIn2O4 (P21/c): volume 14.68 Å³/atom (diffraction)."], "structure": {"origin_choice": 2, "cell": {"a": 9.654}, "sites": [["Ba", "8a", 0.125, 0.125, 0.125], ["In", "16d", 0.5, 0.5, 0.5], ["O", "32e", 0.2717, 0.2717, 0.2717]], "relaxed_in": "r²SCAN", "before_relaxation": {"source": "a calculated one from the Open Quantum Materials Database", "space_group": "Fd-3m", "origin_choice": 2, "cell": {"a": 9.7}, "sites": [["Ba", "8a", 0.125, 0.125, 0.125], ["In", "16d", 0.5, 0.5, 0.5], ["O", "32e", 0.2715, 0.2715, 0.2715]]}}, "notes_on_the_results": {"notes": ["Through its 4 O, Ba shares corners with 12 In. Through its 6 O, In shares edges with 6 In, and corners with 6 Ba.", "The crystal lies 65 meV per atom above another structure of this formula, one from OQMD in space group P2_1/m. That structure has a formation energy of −2.170 eV per atom and 15.8 Å³ per atom, and is listed with 14 atoms in its primitive cell. On its own mesh of k-points, that structure's gap is 2.8 eV in r²SCAN.", "Another structure of this formula, one from the Materials Project in space group P2_1/c, lies 45 meV per atom below the crystal.", "The relaxed crystal is itself among the listed phases, one built by analogy with a form of CaIn₂O₄.", "No moments survive from a start with parallel spins.", "The band gap is indirect, from X to Γ. The least direct gap lies at Γ."]}, "run_times": {"relaxation_and_ground_state": ["The learned potential PET-MAD, first guess at the structure, which DFT may not use (14 atoms): 11 s on 4 vCPUs (AMD EPYC).", "r²SCAN single point, 2 runs (14 atoms): 8 s (6×6×6 k-mesh) and 10 s (4×4×4 k-mesh, spin-polarised) on 4 vCPUs (AMD EPYC).", "r²SCAN relaxation (14 atoms, 4×4×4 k-mesh, 5 steps): 9 s on 4 vCPUs (AMD EPYC).", "r²SCAN single point with band energies, 2 runs (14 atoms, 4×4×4 k-mesh): 7 s (bands at 16 k-points) and 9 s (bands at 20 k-points) on 4 vCPUs (AMD EPYC).", "Together these used 3.6 vCPU-minutes."]}}